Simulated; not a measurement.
{"material": "amorphous La₂Sr₂O₅ on GaN", "family": "amorphous insulators on GaN and silicon carbide", "design": {"channel": "GaN", "host": "Sr", "guest": "La", "share": 0.5, "nitrogen": 0}, "what": "one periodic stack of amorphous La₂Sr₂O₅ and GaN(0001), with two interfaces", "formula": "Ga120La22Sr22H18N120O64", "method": "Quenched from the melt with the learned potential PET-MAD, and partly relaxed in r²SCAN with the channel's inner planes held. The barriers use this stack's line-up, HSE06 edges for the channel, and dielectric-dependent PBE0 edges for the vibrating glass. The channel is two mirrored halves, whose backs are capped with hydrogen and face each other across a gap.", "check_against_measurements": {"summary": "Barriers for holes were compared with 18 photoemission values from three groups, mostly of simple oxides on GaN. A change of insulator within one group's values was 0.63 eV off, against 1.03 eV for predicting no change, but among the metal oxides alone it was hardly better than predicting no change. Barriers for electrons failed the same check (1.6 eV off, no better than no change), and oxynitrides, the interface's own dipole and the other properties are unchecked.", "properties": {"barrier for holes": {"bar": "missed, with an error in a change of 0.63 eV, where 0.5 was allowed and predicting no change gives 1.03", "least_change_taken_as_resolved": "0.65 eV"}}, "failed": {"barrier for electrons": "an error in a change of 1.63 eV, against a bar of 0.50 and 1.60 for predicting no change"}}, "known_limit": "Against 12 measured cases on GaN and SiC, ten of this method's conduction edges were within about 0.8 eV, as often high as low. MgO's was about 3 eV too low, and that of an oxide of Al and Ti 1.5 eV too high. So a change in the barrier for electrons between insulators was no better than predicting none.", "caveats": ["By our own rule, a cell is partly crystallised if its cations' strongest Bragg peak is over half a perfect crystal's. Glassy ones have 0.15 to 0.4 of it, and some lie between.", "The hybrid's gaps of these glasses can miss those of real films by about 2 eV either way. Silica's is 9.9 eV against a measured 8.9 (Afanas'ev and Stesmans, 2000), and MgO's barriers on GaN are 2.3 eV for holes and 0.1 for electrons, against a measured 1.2 and 2.8 (Supardan and colleagues, 2019)."], "against_photoemission": "This very pair wasn't compared. In the check's La₂O₃ on GaN, the barrier for holes is 0.97 eV below one group's measured value. This design may miss by another amount.", "quench_ps": 13.8, "partly_crystallised": false, "strongest_bragg_peak_of_the_cations": 0.473, "barriers_ev": {"electrons": 1.622, "holes": -0.234}, "r2scan_gap_at_one_k_point_ev": 1.328, "largest_force_left_ev_angstrom": 0.167, "structure_from_learned_potential": {"lattice_angstrom": [[9.567, 5.524, 0.0], [-9.567, 5.524, 0.0], [0.0, 0.0, 49.674]], "sites_fractional": [["Ga", 0.998, 0.4949, 0.5687], ["Ga", 0.1752, 0.8412, 0.5672], ["Ga", 0.9939, 0.9947, 0.565], ["Ga", 0.1618, 0.3191, 0.5666], ["Ga", 0.3254, 0.6601, 0.556], ["Ga", 0.34, 0.1687, 0.5684], ["Ga", 0.5049, 0.5111, 0.5669], ["Ga", 0.6616, 0.8499, 0.5636], ["Ga", 0.5155, 0.9951, 0.5633], ["Ga", 0.6697, 0.3336, 0.5685], ["Ga", 0.8425, 0.6706, 0.5629], ["Ga", 0.8337, 0.1692, 0.5526], ["N", 0.1601, 0.6648, 0.5529], ["N", 0.3474, 0.0046, 0.5537], ["N", 0.1684, 0.1589, 0.5527], ["N", 0.3286, 0.4929, 0.5529], ["N", 0.4907, 0.8234, 0.5481], ["N", 0.5045, 0.341, 0.5544], ["N", 0.6716, 0.68, 0.5535], ["N", 0.833, 0.001, 0.5493], ["N", 0.6663, 0.1699, 0.5504], ["N", 0.8345, 0.4962, 0.5528], ["N", 0.01, 0.839, 0.5512], ["N", 0.0044, 0.3355, 0.5517], ["Ga", 0.1626, 0.6671, 0.5123], ["Ga", 0.3342, 0.001, 0.5136], ["Ga", 0.1674, 0.1649, 0.5134], ["Ga", 0.3335, 0.4965, 0.5121], ["Ga", 0.5003, 0.8337, 0.5098], ["Ga", 0.5004, 0.3337, 0.5142], ["Ga", 0.6671, 0.6678, 0.5132], ["Ga", 0.8341, 0.997, 0.5103], ["Ga", 0.663, 0.1679, 0.5109], ["Ga", 0.833, 0.4981, 0.5134], ["Ga", 0.002, 0.8346, 0.5124], ["Ga", 0.005, 0.3383, 0.5117], ["N", 0.0, 0.5, 0.4997], ["N", 0.1667, 0.8333, 0.4997], ["N", 0.0, 0.0, 0.4997], ["N", 0.1667, 0.3333, 0.4997], ["N", 0.3333, 0.6667, 0.4997], ["N", 0.3333, 0.1667, 0.4997], ["N", 0.5, 0.5, 0.4997], ["N", 0.6667, 0.8333, 0.4997], ["N", 0.5, 0.0, 0.4997], ["N", 0.6667, 0.3333, 0.4997], ["N", 0.8333, 0.6667, 0.4997], ["N", 0.8333, 0.1667, 0.4997], ["Ga", 0.0, 0.5, 0.4603], ["Ga", 0.1667, 0.8333, 0.4603], ["Ga", 0.0, 0.0, 0.4603], ["Ga", 0.1667, 0.3333, 0.4603], ["Ga", 0.3333, 0.6667, 0.4603], ["Ga", 0.3333, 0.1667, 0.4603], ["Ga", 0.5, 0.5, 0.4603], ["Ga", 0.6667, 0.8333, 0.4603], ["Ga", 0.5, 0.0, 0.4603], ["Ga", 0.6667, 0.3333, 0.4603], ["Ga", 0.8333, 0.6667, 0.4603], ["Ga", 0.8333, 0.1667, 0.4603], ["N", 0.1667, 0.6667, 0.4474], ["N", 0.3333, 1.0, 0.4474], ["N", 0.1667, 0.1667, 0.4474], ["N", 0.3333, 0.5, 0.4474], ["N", 0.5, 0.8333, 0.4474], ["N", 0.5, 0.3333, 0.4474], ["N", 0.6667, 0.6667, 0.4474], ["N", 0.8333, 1.0, 0.4474], ["N", 0.6667, 0.1667, 0.4474], ["N", 0.8333, 0.5, 0.4474], ["N", 0.0, 0.8333, 0.4474], ["N", 1.0, 0.3333, 0.4474], ["Ga", 0.1667, 0.6667, 0.408], ["Ga", 0.3333, 1.0, 0.408], ["Ga", 0.1667, 0.1667, 0.408], ["Ga", 0.3333, 0.5, 0.408], ["Ga", 0.5, 0.8333, 0.408], ["Ga", 0.5, 0.3333, 0.408], ["Ga", 0.6667, 0.6667, 0.408], ["Ga", 0.8333, 1.0, 0.408], ["Ga", 0.6667, 0.1667, 0.408], ["Ga", 0.8333, 0.5, 0.408], ["Ga", 0.0, 0.8333, 0.408], ["Ga", 1.0, 0.3333, 0.408], ["N", 0.0, 0.5, 0.3951], ["N", 0.1667, 0.8333, 0.3951], ["N", 0.0, 0.0, 0.3951], ["N", 0.1667, 0.3333, 0.3951], ["N", 0.3333, 0.6667, 0.3951], ["N", 0.3333, 0.1667, 0.3951], ["N", 0.5, 0.5, 0.3951], ["N", 0.6667, 0.8333, 0.3951], ["N", 0.5, 0.0, 0.3951], ["N", 0.6667, 0.3333, 0.3951], ["N", 0.8333, 0.6667, 0.3951], ["N", 0.8333, 0.1667, 0.3951], ["Ga", 0.0, 0.5, 0.3557], ["Ga", 0.1667, 0.8333, 0.3557], ["Ga", 0.0, 0.0, 0.3557], ["Ga", 0.1667, 0.3333, 0.3557], ["Ga", 0.3333, 0.6667, 0.3557], ["Ga", 0.3333, 0.1667, 0.3557], ["Ga", 0.5, 0.5, 0.3557], ["Ga", 0.6667, 0.8333, 0.3557], ["Ga", 0.5, 0.0, 0.3557], ["Ga", 0.6667, 0.3333, 0.3557], ["Ga", 0.8333, 0.6667, 0.3557], ["Ga", 0.8333, 0.1667, 0.3557], ["N", 0.1667, 0.6667, 0.3428], ["N", 0.3333, 1.0, 0.3428], ["N", 0.1667, 0.1667, 0.3428], ["N", 0.3333, 0.5, 0.3428], ["N", 0.5, 0.8333, 0.3428], ["N", 0.5, 0.3333, 0.3428], ["N", 0.6667, 0.6667, 0.3428], ["N", 0.8333, 1.0, 0.3428], ["N", 0.6667, 0.1667, 0.3428], ["N", 0.8333, 0.5, 0.3428], ["N", 0.0, 0.8333, 0.3428], ["N", 1.0, 0.3333, 0.3428], ["H", 0.3333, 1.0, 0.3223], ["H", 0.1667, 0.1667, 0.3223], ["H", 0.3333, 0.5, 0.3223], ["H", 0.5, 0.8333, 0.3223], ["H", 0.6667, 0.6667, 0.3223], ["H", 0.6667, 0.1667, 0.3223], ["H", 0.8333, 0.5, 0.3223], ["H", 0.0, 0.8333, 0.3223], ["H", 1.0, 0.3333, 0.3223], ["Ga", 0.9955, 0.4944, 0.9964], ["Ga", 0.1691, 0.8387, 0.9967], ["Ga", 0.0016, 0.0059, 0.9993], ["Ga", 0.1805, 0.3407, 0.9978], ["Ga", 0.3358, 0.6695, 0.9986], ["Ga", 0.3346, 0.1659, 0.0089], ["Ga", 0.5081, 0.5026, 0.9996], ["Ga", 0.665, 0.8341, 0.9993], ["Ga", 0.5048, 0.0094, 0.9989], ["Ga", 0.67, 0.3352, 0.0086], ["Ga", 0.8404, 0.674, 0.9984], ["Ga", 0.8384, 0.1671, 0.0087], ["N", 0.1623, 0.6649, 0.0104], ["N", 0.3363, 0.9998, 0.0135], ["N", 0.1703, 0.1717, 0.0134], ["N", 0.3419, 0.5052, 0.0126], ["N", 0.5006, 0.8399, 0.0123], ["N", 0.5022, 0.3332, 0.0148], ["N", 0.672, 0.6705, 0.0125], ["N", 0.8326, 0.9979, 0.0141], ["N", 0.6721, 0.1697, 0.0149], ["N", 0.8365, 0.5031, 0.0127], ["N", 0.0055, 0.8407, 0.0122], ["N", 0.0077, 0.3352, 0.012], ["Ga", 0.1666, 0.667, 0.0507], ["Ga", 0.3329, 0.9965, 0.0531], ["Ga", 0.1643, 0.1673, 0.0531], ["Ga", 0.3347, 0.5015, 0.0518], ["Ga", 0.4998, 0.8332, 0.0516], ["Ga", 0.5001, 0.3354, 0.0547], ["Ga", 0.6679, 0.6675, 0.0518], ["Ga", 0.8328, 0.9965, 0.0535], ["Ga", 0.6652, 0.1646, 0.0547], ["Ga", 0.8373, 0.504, 0.0528], ["Ga", 0.0015, 0.8343, 0.0514], ["Ga", 0.0041, 0.3371, 0.0526], ["N", 0.0, 0.5, 0.0652], ["N", 0.1667, 0.8333, 0.0652], ["N", 0.0, 0.0, 0.0652], ["N", 0.1667, 0.3333, 0.0652], ["N", 0.3333, 0.6667, 0.0652], ["N", 0.3333, 0.1667, 0.0652], ["N", 0.5, 0.5, 0.0652], ["N", 0.6667, 0.8333, 0.0652], ["N", 0.5, 0.0, 0.0652], ["N", 0.6667, 0.3333, 0.0652], ["N", 0.8333, 0.6667, 0.0652], ["N", 0.8333, 0.1667, 0.0652], ["Ga", 0.0, 0.5, 0.1046], ["Ga", 0.1667, 0.8333, 0.1046], ["Ga", 0.0, 0.0, 0.1046], ["Ga", 0.1667, 0.3333, 0.1046], ["Ga", 0.3333, 0.6667, 0.1046], ["Ga", 0.3333, 0.1667, 0.1046], ["Ga", 0.5, 0.5, 0.1046], ["Ga", 0.6667, 0.8333, 0.1046], ["Ga", 0.5, 0.0, 0.1046], ["Ga", 0.6667, 0.3333, 0.1046], ["Ga", 0.8333, 0.6667, 0.1046], ["Ga", 0.8333, 0.1667, 0.1046], ["N", 0.1667, 0.6667, 0.1175], ["N", 0.3333, 1.0, 0.1175], ["N", 0.1667, 0.1667, 0.1175], ["N", 0.3333, 0.5, 0.1175], ["N", 0.5, 0.8333, 0.1175], ["N", 0.5, 0.3333, 0.1175], ["N", 0.6667, 0.6667, 0.1175], ["N", 0.8333, 1.0, 0.1175], ["N", 0.6667, 0.1667, 0.1175], ["N", 0.8333, 0.5, 0.1175], ["N", 0.0, 0.8333, 0.1175], ["N", 1.0, 0.3333, 0.1175], ["Ga", 0.1667, 0.6667, 0.1569], ["Ga", 0.3333, 1.0, 0.1569], ["Ga", 0.1667, 0.1667, 0.1569], ["Ga", 0.3333, 0.5, 0.1569], ["Ga", 0.5, 0.8333, 0.1569], ["Ga", 0.5, 0.3333, 0.1569], ["Ga", 0.6667, 0.6667, 0.1569], ["Ga", 0.8333, 1.0, 0.1569], ["Ga", 0.6667, 0.1667, 0.1569], ["Ga", 0.8333, 0.5, 0.1569], ["Ga", 0.0, 0.8333, 0.1569], ["Ga", 1.0, 0.3333, 0.1569], ["N", 0.0, 0.5, 0.1697], ["N", 0.1667, 0.8333, 0.1697], ["N", 0.0, 0.0, 0.1697], ["N", 0.1667, 0.3333, 0.1697], ["N", 0.3333, 0.6667, 0.1697], ["N", 0.3333, 0.1667, 0.1697], ["N", 0.5, 0.5, 0.1697], ["N", 0.6667, 0.8333, 0.1697], ["N", 0.5, 0.0, 0.1697], ["N", 0.6667, 0.3333, 0.1697], ["N", 0.8333, 0.6667, 0.1697], ["N", 0.8333, 0.1667, 0.1697], ["Ga", 0.0, 0.5, 0.2091], ["Ga", 0.1667, 0.8333, 0.2091], ["Ga", 0.0, 0.0, 0.2091], ["Ga", 0.1667, 0.3333, 0.2091], ["Ga", 0.3333, 0.6667, 0.2091], ["Ga", 0.3333, 0.1667, 0.2091], ["Ga", 0.5, 0.5, 0.2091], ["Ga", 0.6667, 0.8333, 0.2091], ["Ga", 0.5, 0.0, 0.2091], ["Ga", 0.6667, 0.3333, 0.2091], ["Ga", 0.8333, 0.6667, 0.2091], ["Ga", 0.8333, 0.1667, 0.2091], ["N", 0.1667, 0.6667, 0.222], ["N", 0.3333, 1.0, 0.222], ["N", 0.1667, 0.1667, 0.222], ["N", 0.3333, 0.5, 0.222], ["N", 0.5, 0.8333, 0.222], ["N", 0.5, 0.3333, 0.222], ["N", 0.6667, 0.6667, 0.222], ["N", 0.8333, 1.0, 0.222], ["N", 0.6667, 0.1667, 0.222], ["N", 0.8333, 0.5, 0.222], ["N", 0.0, 0.8333, 0.222], ["N", 1.0, 0.3333, 0.222], ["H", 0.3333, 1.0, 0.2426], ["H", 0.1667, 0.1667, 0.2426], ["H", 0.3333, 0.5, 0.2426], ["H", 0.5, 0.8333, 0.2426], ["H", 0.6667, 0.6667, 0.2426], ["H", 0.6667, 0.1667, 0.2426], ["H", 0.8333, 0.5, 0.2426], ["H", 0.0, 0.8333, 0.2426], ["H", 1.0, 0.3333, 0.2426], ["O", 0.864, 0.5839, 0.731], ["Sr", 0.8042, 0.6682, 0.6881], ["Sr", 0.4927, 0.3692, 0.8738], ["Sr", 0.1913, 0.5202, 0.8692], ["La", 0.5258, 0.3756, 0.6301], ["La", 0.205, 0.654, 0.8042], ["O", 0.2024, 0.3494, 0.9615], ["La", 0.0019, 0.7628, 0.7615], ["O", 0.8616, 0.6707, 0.9624], ["O", 0.2964, 0.7617, 0.8459], ["O", 0.7461, 0.568, 0.6427], ["La", 0.4431, 0.969, 0.6302], ["Sr", 0.5868, 0.9443, 0.7994], ["O", 0.9413, 0.7307, 0.8625], ["O", 0.0175, 0.3174, 0.8958], ["O", 0.3455, 0.1727, 0.6054], ["O", 0.3104, 0.1438, 0.8487], ["O", 0.8009, 0.0157, 0.7742], ["O", 0.6686, 0.3016, 0.6046], ["O", 0.198, 0.8716, 0.9607], ["La", 0.3273, 0.1216, 0.7617], ["O", 0.5392, 0.0701, 0.9642], ["O", 0.9636, 0.1547, 0.8338], ["O", 0.6744, 0.7784, 0.6652], ["O", 0.5534, 0.8951, 0.7123], ["O", 0.5087, 0.2382, 0.7301], ["O", 0.5073, 0.551, 0.6032], ["O", 0.022, 0.4685, 0.8313], ["O", 0.049, 0.7457, 0.8077], ["O", 0.206, 0.853, 0.6035], ["La", 0.9897, 0.4757, 0.7172], ["O", 0.0215, 0.3225, 0.7496], ["O", 0.3834, 0.4479, 0.6606], ["La", 0.3978, 0.5069, 0.9332], ["O", 0.9612, 0.4509, 0.9604], ["O", 0.1351, 0.286, 0.6024], ["La", 0.8127, 0.2, 0.8678], ["O", 0.9862, 0.1425, 0.6513], ["O", 0.863, 0.8924, 0.7203], ["O", 0.6507, 0.809, 0.837], ["Sr", 0.9783, 0.247, 0.9416], ["O", 0.445, 0.3313, 0.7901], ["O", 0.7513, 0.6939, 0.7786], ["La", 0.4178, 0.3456, 0.6995], ["Sr", 0.8517, 0.8479, 0.9373], ["Sr", 0.1702, 0.8426, 0.6867], ["O", 0.6667, 0.8479, 0.9627], ["O", 0.7179, 0.3382, 0.8633], ["Sr", 0.8673, 0.1623, 0.6146], ["O", 0.3291, 0.3011, 0.9117], ["Sr", 0.352, 0.8238, 0.7438], ["O", 0.6771, 0.9897, 0.9001], ["Sr", 0.2285, 0.2591, 0.817], ["O", 0.3452, 0.6748, 0.962], ["O", 0.5214, 0.5639, 0.7217], ["La", 0.5084, 0.8475, 0.8668], ["O", 0.2538, 0.6021, 0.714], ["O", 0.4498, 0.7122, 0.7753], ["Sr", 0.1478, 0.6629, 0.9387], ["O", 0.3572, 0.6987, 0.9061], ["Sr", 0.1732, 0.8912, 0.8485], ["La", 0.7585, 0.7408, 0.8735], ["O", 0.0146, 0.4795, 0.6054], ["Sr", 0.7998, 0.0196, 0.6817], ["La", 0.4466, 0.6888, 0.6828], ["Sr", 0.2647, 0.503, 0.625], ["La", 0.943, 0.295, 0.796], ["La", 0.6617, 0.7809, 0.7461], ["O", 0.8174, 0.2619, 0.6981], ["O", 0.662, 0.091, 0.651], ["La", 0.1206, 0.0746, 0.6307], ["O", 0.5856, 0.3284, 0.6737], ["O", 0.3685, 0.0316, 0.6671], ["La", 0.8508, 0.5357, 0.8323], ["O", 0.2421, 0.259, 0.7331], ["O", 0.1956, 0.9148, 0.7333], ["Sr", 0.1357, 0.1843, 0.8784], ["O", 0.529, 0.4665, 0.9648], ["O", 0.3392, 0.4455, 0.8514], ["O", 0.9903, 0.5844, 0.675], ["O", 0.1231, 0.6364, 0.7609], ["Sr", 0.7142, 0.4695, 0.9403], ["O", 0.6053, 0.0508, 0.8425], ["Sr", 0.2102, 0.088, 0.9397], ["La", 0.0213, 0.677, 0.6291], ["Sr", 0.8017, 0.3631, 0.6532], ["La", 0.7381, 0.7509, 0.6233], ["Sr", 0.8832, 0.9232, 0.8094], ["O", 0.0094, 0.857, 0.654], ["La", 0.5215, 0.8923, 0.9381], ["O", 0.6192, 0.9524, 0.5913], ["O", 0.339, 0.7415, 0.6476], ["O", 0.8753, 0.6882, 0.5983], ["Sr", 0.5313, 0.202, 0.8222], ["Sr", 0.6646, 0.4377, 0.7609], ["O", 0.642, 0.5933, 0.9091], ["La", 0.576, 0.1295, 0.6969], ["O", 0.766, 0.3524, 0.7963], ["O", 0.66, 0.5558, 0.8453], ["O", 0.0002, 0.0463, 0.9641], ["O", 0.1996, 0.4377, 0.7939], ["La", 0.2769, 0.4775, 0.7503], ["O", 0.0901, 0.0441, 0.7797], ["O", 0.9303, 0.9767, 0.6002], ["La", 0.0014, 0.1041, 0.7429], ["O", 0.4135, 0.9958, 0.7843], ["O", 0.0339, 0.9841, 0.9054], ["Sr", 0.5139, 0.5768, 0.813]]}, "structure_after_r2scan": {"lattice_angstrom": [[9.567, 5.524, 0.0], [-9.567, 5.524, 0.0], [0.0, 0.0, 49.674]], "sites_fractional": [["Ga", 0.9966, 0.4967, 0.5685], ["Ga", 0.1726, 0.8387, 0.5668], ["Ga", 0.9919, 0.9949, 0.5655], ["Ga", 0.1586, 0.3183, 0.5664], ["Ga", 0.3249, 0.6606, 0.5566], ["Ga", 0.3369, 0.1661, 0.5685], ["Ga", 0.5034, 0.5104, 0.5673], ["Ga", 0.6606, 0.8487, 0.5644], ["Ga", 0.5133, 0.9943, 0.564], ["Ga", 0.6682, 0.332, 0.5688], ["Ga", 0.8405, 0.6697, 0.5639], ["Ga", 0.8332, 0.1684, 0.5535], ["N", 0.1594, 0.6642, 0.5522], ["N", 0.3456, 0.0033, 0.5535], ["N", 0.1664, 0.1584, 0.5525], ["N", 0.3273, 0.4927, 0.5528], ["N", 0.4903, 0.8233, 0.5484], ["N", 0.5026, 0.3395, 0.5545], ["N", 0.6705, 0.679, 0.5536], ["N", 0.8309, 0.9999, 0.5493], ["N", 0.6654, 0.1685, 0.5505], ["N", 0.8324, 0.4959, 0.5527], ["N", 0.0077, 0.8385, 0.5514], ["N", 0.0023, 0.3358, 0.5514], ["Ga", 0.1627, 0.6669, 0.5125], ["Ga", 0.3345, 0.0011, 0.5139], ["Ga", 0.1672, 0.1646, 0.5136], ["Ga", 0.3332, 0.4966, 0.5126], ["Ga", 0.5003, 0.8337, 0.5103], ["Ga", 0.5003, 0.3337, 0.5146], ["Ga", 0.6673, 0.6682, 0.5137], ["Ga", 0.8338, 0.9972, 0.5108], ["Ga", 0.6631, 0.1678, 0.5114], ["Ga", 0.8327, 0.4983, 0.5137], ["Ga", 0.0016, 0.8345, 0.5129], ["Ga", 0.0043, 0.338, 0.512], ["N", 0.0, 0.5, 0.4997], ["N", 0.1667, 0.8333, 0.4997], ["N", 0.0, 0.0, 0.4997], ["N", 0.1667, 0.3333, 0.4997], ["N", 0.3333, 0.6667, 0.4997], ["N", 0.3333, 0.1667, 0.4997], ["N", 0.5, 0.5, 0.4997], ["N", 0.6667, 0.8333, 0.4997], ["N", 0.5, 0.0, 0.4997], ["N", 0.6667, 0.3333, 0.4997], ["N", 0.8333, 0.6667, 0.4997], ["N", 0.8333, 0.1667, 0.4997], ["Ga", 0.0, 0.5, 0.4603], ["Ga", 0.1667, 0.8333, 0.4603], ["Ga", 0.0, 0.0, 0.4603], ["Ga", 0.1667, 0.3333, 0.4603], ["Ga", 0.3333, 0.6667, 0.4603], ["Ga", 0.3333, 0.1667, 0.4603], ["Ga", 0.5, 0.5, 0.4603], ["Ga", 0.6667, 0.8333, 0.4603], ["Ga", 0.5, 0.0, 0.4603], ["Ga", 0.6667, 0.3333, 0.4603], ["Ga", 0.8333, 0.6667, 0.4603], ["Ga", 0.8333, 0.1667, 0.4603], ["N", 0.1667, 0.6667, 0.4474], ["N", 0.3333, 1.0, 0.4474], ["N", 0.1667, 0.1667, 0.4474], ["N", 0.3333, 0.5, 0.4474], ["N", 0.5, 0.8333, 0.4474], ["N", 0.5, 0.3333, 0.4474], ["N", 0.6667, 0.6667, 0.4474], ["N", 0.8333, 1.0, 0.4474], ["N", 0.6667, 0.1667, 0.4474], ["N", 0.8333, 0.5, 0.4474], ["N", 0.0, 0.8333, 0.4474], ["N", 1.0, 0.3333, 0.4474], ["Ga", 0.1667, 0.6667, 0.408], ["Ga", 0.3333, 1.0, 0.408], ["Ga", 0.1667, 0.1667, 0.408], ["Ga", 0.3333, 0.5, 0.408], ["Ga", 0.5, 0.8333, 0.408], ["Ga", 0.5, 0.3333, 0.408], ["Ga", 0.6667, 0.6667, 0.408], ["Ga", 0.8333, 1.0, 0.408], ["Ga", 0.6667, 0.1667, 0.408], ["Ga", 0.8333, 0.5, 0.408], ["Ga", 0.0, 0.8333, 0.408], ["Ga", 1.0, 0.3333, 0.408], ["N", 0.0, 0.5, 0.3951], ["N", 0.1667, 0.8333, 0.3951], ["N", 0.0, 0.0, 0.3951], ["N", 0.1667, 0.3333, 0.3951], ["N", 0.3333, 0.6667, 0.3951], ["N", 0.3333, 0.1667, 0.3951], ["N", 0.5, 0.5, 0.3951], ["N", 0.6667, 0.8333, 0.3951], ["N", 0.5, 0.0, 0.3951], ["N", 0.6667, 0.3333, 0.3951], ["N", 0.8333, 0.6667, 0.3951], ["N", 0.8333, 0.1667, 0.3951], ["Ga", 0.0, 0.5, 0.3557], ["Ga", 0.1667, 0.8333, 0.3557], ["Ga", 0.0, 0.0, 0.3557], ["Ga", 0.1667, 0.3333, 0.3557], ["Ga", 0.3333, 0.6667, 0.3557], ["Ga", 0.3333, 0.1667, 0.3557], ["Ga", 0.5, 0.5, 0.3557], ["Ga", 0.6667, 0.8333, 0.3557], ["Ga", 0.5, 0.0, 0.3557], ["Ga", 0.6667, 0.3333, 0.3557], ["Ga", 0.8333, 0.6667, 0.3557], ["Ga", 0.8333, 0.1667, 0.3557], ["N", 0.1667, 0.6667, 0.3428], ["N", 0.3333, 1.0, 0.3428], ["N", 0.1667, 0.1667, 0.3428], ["N", 0.3333, 0.5, 0.3428], ["N", 0.5, 0.8333, 0.3428], ["N", 0.5, 0.3333, 0.3428], ["N", 0.6667, 0.6667, 0.3428], ["N", 0.8333, 1.0, 0.3428], ["N", 0.6667, 0.1667, 0.3428], ["N", 0.8333, 0.5, 0.3428], ["N", 0.0, 0.8333, 0.3428], ["N", 1.0, 0.3333, 0.3428], ["H", 0.3333, 1.0, 0.3223], ["H", 0.1667, 0.1667, 0.3223], ["H", 0.3333, 0.5, 0.3223], ["H", 0.5, 0.8333, 0.3223], ["H", 0.6667, 0.6667, 0.3223], ["H", 0.6667, 0.1667, 0.3223], ["H", 0.8333, 0.5, 0.3223], ["H", 0.0, 0.8333, 0.3223], ["H", 1.0, 0.3333, 0.3223], ["Ga", 0.9925, 0.4891, 0.9967], ["Ga", 0.1666, 0.8365, 0.9965], ["Ga", 0.9962, 0.9995, 0.0007], ["Ga", 0.175, 0.3354, 0.9972], ["Ga", 0.3319, 0.666, 0.9985], ["Ga", 0.3342, 0.1645, 0.008], ["Ga", 0.5049, 0.5001, 0.9986], ["Ga", 0.6618, 0.8333, 0.9987], ["Ga", 0.5021, 0.0076, 0.9991], ["Ga", 0.6682, 0.3317, 0.0063], ["Ga", 0.8371, 0.668, 0.997], ["Ga", 0.8372, 0.1648, 0.0076], ["N", 0.1598, 0.6626, 0.0107], ["N", 0.3335, 0.9977, 0.0137], ["N", 0.1687, 0.1681, 0.0135], ["N", 0.3383, 0.5013, 0.0123], ["N", 0.4968, 0.8369, 0.0124], ["N", 0.5019, 0.3319, 0.0144], ["N", 0.6696, 0.6686, 0.0117], ["N", 0.8276, 0.9949, 0.0147], ["N", 0.6712, 0.1679, 0.0147], ["N", 0.8335, 0.4998, 0.0127], ["N", 0.0011, 0.834, 0.0123], ["N", 0.0062, 0.3319, 0.0128], ["Ga", 0.166, 0.6665, 0.0504], ["Ga", 0.3324, 0.9964, 0.0528], ["Ga", 0.1647, 0.1674, 0.0528], ["Ga", 0.3342, 0.5009, 0.0512], ["Ga", 0.4993, 0.8329, 0.0514], ["Ga", 0.5005, 0.3354, 0.0539], ["Ga", 0.6679, 0.6675, 0.051], ["Ga", 0.8319, 0.9968, 0.0534], ["Ga", 0.6656, 0.1652, 0.054], ["Ga", 0.8361, 0.503, 0.0522], ["Ga", 0.0005, 0.8327, 0.0512], ["Ga", 0.0035, 0.3362, 0.0523], ["N", 0.0, 0.5, 0.0652], ["N", 0.1667, 0.8333, 0.0652], ["N", 0.0, 0.0, 0.0652], ["N", 0.1667, 0.3333, 0.0652], ["N", 0.3333, 0.6667, 0.0652], ["N", 0.3333, 0.1667, 0.0652], ["N", 0.5, 0.5, 0.0652], ["N", 0.6667, 0.8333, 0.0652], ["N", 0.5, 0.0, 0.0652], ["N", 0.6667, 0.3333, 0.0652], ["N", 0.8333, 0.6667, 0.0652], ["N", 0.8333, 0.1667, 0.0652], ["Ga", 0.0, 0.5, 0.1046], ["Ga", 0.1667, 0.8333, 0.1046], ["Ga", 0.0, 0.0, 0.1046], ["Ga", 0.1667, 0.3333, 0.1046], ["Ga", 0.3333, 0.6667, 0.1046], ["Ga", 0.3333, 0.1667, 0.1046], ["Ga", 0.5, 0.5, 0.1046], ["Ga", 0.6667, 0.8333, 0.1046], ["Ga", 0.5, 0.0, 0.1046], ["Ga", 0.6667, 0.3333, 0.1046], ["Ga", 0.8333, 0.6667, 0.1046], ["Ga", 0.8333, 0.1667, 0.1046], ["N", 0.1667, 0.6667, 0.1175], ["N", 0.3333, 1.0, 0.1175], ["N", 0.1667, 0.1667, 0.1175], ["N", 0.3333, 0.5, 0.1175], ["N", 0.5, 0.8333, 0.1175], ["N", 0.5, 0.3333, 0.1175], ["N", 0.6667, 0.6667, 0.1175], ["N", 0.8333, 1.0, 0.1175], ["N", 0.6667, 0.1667, 0.1175], ["N", 0.8333, 0.5, 0.1175], ["N", 0.0, 0.8333, 0.1175], ["N", 1.0, 0.3333, 0.1175], ["Ga", 0.1667, 0.6667, 0.1569], ["Ga", 0.3333, 1.0, 0.1569], ["Ga", 0.1667, 0.1667, 0.1569], ["Ga", 0.3333, 0.5, 0.1569], ["Ga", 0.5, 0.8333, 0.1569], ["Ga", 0.5, 0.3333, 0.1569], ["Ga", 0.6667, 0.6667, 0.1569], ["Ga", 0.8333, 1.0, 0.1569], ["Ga", 0.6667, 0.1667, 0.1569], ["Ga", 0.8333, 0.5, 0.1569], ["Ga", 0.0, 0.8333, 0.1569], ["Ga", 1.0, 0.3333, 0.1569], ["N", 0.0, 0.5, 0.1697], ["N", 0.1667, 0.8333, 0.1697], ["N", 0.0, 0.0, 0.1697], ["N", 0.1667, 0.3333, 0.1697], ["N", 0.3333, 0.6667, 0.1697], ["N", 0.3333, 0.1667, 0.1697], ["N", 0.5, 0.5, 0.1697], ["N", 0.6667, 0.8333, 0.1697], ["N", 0.5, 0.0, 0.1697], ["N", 0.6667, 0.3333, 0.1697], ["N", 0.8333, 0.6667, 0.1697], ["N", 0.8333, 0.1667, 0.1697], ["Ga", 0.0, 0.5, 0.2091], ["Ga", 0.1667, 0.8333, 0.2091], ["Ga", 0.0, 0.0, 0.2091], ["Ga", 0.1667, 0.3333, 0.2091], ["Ga", 0.3333, 0.6667, 0.2091], ["Ga", 0.3333, 0.1667, 0.2091], ["Ga", 0.5, 0.5, 0.2091], ["Ga", 0.6667, 0.8333, 0.2091], ["Ga", 0.5, 0.0, 0.2091], ["Ga", 0.6667, 0.3333, 0.2091], ["Ga", 0.8333, 0.6667, 0.2091], ["Ga", 0.8333, 0.1667, 0.2091], ["N", 0.1667, 0.6667, 0.222], ["N", 0.3333, 1.0, 0.222], ["N", 0.1667, 0.1667, 0.222], ["N", 0.3333, 0.5, 0.222], ["N", 0.5, 0.8333, 0.222], ["N", 0.5, 0.3333, 0.222], ["N", 0.6667, 0.6667, 0.222], ["N", 0.8333, 1.0, 0.222], ["N", 0.6667, 0.1667, 0.222], ["N", 0.8333, 0.5, 0.222], ["N", 0.0, 0.8333, 0.222], ["N", 1.0, 0.3333, 0.222], ["H", 0.3333, 1.0, 0.2426], ["H", 0.1667, 0.1667, 0.2426], ["H", 0.3333, 0.5, 0.2426], ["H", 0.5, 0.8333, 0.2426], ["H", 0.6667, 0.6667, 0.2426], ["H", 0.6667, 0.1667, 0.2426], ["H", 0.8333, 0.5, 0.2426], ["H", 0.0, 0.8333, 0.2426], ["H", 1.0, 0.3333, 0.2426], ["O", 0.8285, 0.5655, 0.7322], ["Sr", 0.7417, 0.6205, 0.6908], ["Sr", 0.4698, 0.3629, 0.8735], ["Sr", 0.171, 0.5263, 0.8693], ["La", 0.5155, 0.3716, 0.6304], ["La", 0.1724, 0.6419, 0.8036], ["O", 0.1906, 0.3311, 0.9612], ["La", 0.9618, 0.7475, 0.7617], ["O", 0.852, 0.6581, 0.961], ["O", 0.2611, 0.7632, 0.8449], ["O", 0.7368, 0.5587, 0.6432], ["La", 0.4135, 0.9664, 0.6323], ["Sr", 0.5492, 0.9363, 0.8003], ["O", 0.9084, 0.7887, 0.8544], ["O", 0.0052, 0.3252, 0.8957], ["O", 0.337, 0.1626, 0.6052], ["O", 0.2906, 0.146, 0.8483], ["O", 0.7585, 0.997, 0.7743], ["O", 0.6666, 0.293, 0.6043], ["O", 0.192, 0.8696, 0.9607], ["La", 0.2873, 0.1088, 0.762], ["O", 0.5318, 0.0743, 0.965], ["O", 0.9316, 0.1521, 0.8334], ["O", 0.6449, 0.7616, 0.6665], ["O", 0.5198, 0.8854, 0.7115], ["O", 0.4734, 0.2234, 0.731], ["O", 0.5012, 0.5479, 0.6033], ["O", 0.9829, 0.4578, 0.8342], ["O", 0.0083, 0.7187, 0.806], ["O", 0.2066, 0.842, 0.6024], ["La", 0.969, 0.4713, 0.7192], ["O", 0.9901, 0.312, 0.7517], ["O", 0.3351, 0.3848, 0.6558], ["La", 0.3839, 0.5041, 0.9326], ["O", 0.9546, 0.4367, 0.9617], ["O", 0.1271, 0.2852, 0.6018], ["La", 0.7963, 0.2184, 0.8689], ["O", 0.9515, 0.1358, 0.6514], ["O", 0.8349, 0.8802, 0.7214], ["O", 0.5935, 0.8034, 0.8375], ["Sr", 0.9613, 0.2194, 0.9387], ["O", 0.4025, 0.3291, 0.7886], ["O", 0.7139, 0.683, 0.7793], ["La", 0.3798, 0.3241, 0.6989], ["Sr", 0.835, 0.8406, 0.9372], ["Sr", 0.1138, 0.8566, 0.6888], ["O", 0.6572, 0.8531, 0.9626], ["O", 0.7133, 0.3683, 0.873], ["Sr", 0.8285, 0.1522, 0.6154], ["O", 0.3208, 0.3011, 0.9119], ["Sr", 0.315, 0.809, 0.7432], ["O", 0.6472, 0.9959, 0.9004], ["Sr", 0.1907, 0.2502, 0.8175], ["O", 0.3335, 0.6665, 0.9621], ["O", 0.4984, 0.5486, 0.7195], ["La", 0.4719, 0.8726, 0.8666], ["O", 0.2335, 0.5834, 0.7154], ["O", 0.4158, 0.7055, 0.7752], ["Sr", 0.13, 0.6516, 0.9393], ["O", 0.3363, 0.7118, 0.9061], ["Sr", 0.1494, 0.9018, 0.8381], ["La", 0.7085, 0.7448, 0.8718], ["O", 0.0177, 0.4875, 0.6048], ["Sr", 0.7717, 0.0063, 0.6828], ["La", 0.4193, 0.6864, 0.6839], ["Sr", 0.2589, 0.502, 0.6241], ["La", 0.9053, 0.2906, 0.7982], ["La", 0.6286, 0.7692, 0.7469], ["O", 0.7924, 0.2531, 0.6998], ["O", 0.6345, 0.0872, 0.6521], ["La", 0.1133, 0.0996, 0.6323], ["O", 0.5719, 0.3341, 0.676], ["O", 0.3302, 0.0303, 0.6687], ["La", 0.8253, 0.5432, 0.8342], ["O", 0.2032, 0.2392, 0.7328], ["O", 0.1604, 0.9038, 0.735], ["Sr", 0.1171, 0.1887, 0.878], ["O", 0.5182, 0.4603, 0.9639], ["O", 0.3059, 0.4332, 0.8527], ["O", 0.9745, 0.5907, 0.6772], ["O", 0.0919, 0.6244, 0.7599], ["Sr", 0.6944, 0.4644, 0.9348], ["O", 0.5899, 0.0743, 0.8419], ["Sr", 0.1974, 0.1006, 0.9416], ["La", 0.023, 0.6753, 0.6306], ["Sr", 0.7889, 0.3613, 0.656], ["La", 0.7553, 0.7606, 0.6267], ["Sr", 0.8452, 0.9116, 0.8117], ["O", 0.9835, 0.8606, 0.6495], ["La", 0.5036, 0.8921, 0.9379], ["O", 0.6164, 0.9525, 0.5916], ["O", 0.315, 0.7332, 0.647], ["O", 0.8763, 0.6826, 0.5989], ["Sr", 0.4968, 0.2021, 0.82], ["Sr", 0.6268, 0.4295, 0.7615], ["O", 0.6205, 0.605, 0.9105], ["La", 0.5524, 0.1258, 0.6985], ["O", 0.7323, 0.3585, 0.7991], ["O", 0.627, 0.5558, 0.8454], ["O", 0.9821, 0.0324, 0.9663], ["O", 0.1669, 0.4306, 0.7958], ["La", 0.2479, 0.4577, 0.7521], ["O", 0.0548, 0.0301, 0.7825], ["O", 0.9254, 0.9811, 0.5998], ["La", 0.9614, 0.0909, 0.7454], ["O", 0.3675, 0.9869, 0.7886], ["O", 0.0071, 0.0316, 0.9121], ["Sr", 0.473, 0.569, 0.8138]]}, "definitions": "The barrier for holes is the channel's valence edge less the insulator's, and that for electrons is the insulator's conduction edge less the channel's. By our own rule, the glass's valence edge passes over one filled level for every 20 anions, which in oxides usually puts it 0.2 to 0.7 eV under the highest, and with nitrogen can put it further. Its conduction edge passes over up to as many empty levels that are spread over fewer than ten atoms.", "run_times": ["r²SCAN and HSE06 on the channel's crystal (4 atoms): 11 s on 16 vCPUs (Intel Xeon).", "melt, quench and vibrations of the glass with PET-MAD, 6 runs (99 atoms): 923 to 1,396 s each on 4 vCPUs (AMD EPYC, Intel Xeon).", "r²SCAN relaxation of the glass in the DFT code, 6 runs (99 atoms): 155 to 805 s each on 16 vCPUs (AMD EPYC, Intel Xeon).", "levels of the glass in the DFT code, once with HSE06 and twice with dielectric-dependent PBE0, 6 runs (99 atoms): 366 to 593 s each on 16 vCPUs (AMD EPYC).", "melt and quench of the insulator on the channel with PET-MAD, 10 runs (276 atoms): 1,069 to 6,337 s each on 16 vCPUs (AMD EPYC).", "r²SCAN relaxation of the stack in the DFT code, 10 runs (366 atoms): 748 to 1,651 s each on 16 vCPUs (Intel Xeon)."]}